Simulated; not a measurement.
{"formula": "Rh2Pt9Cu", "space_group": "P4/mmm", "property": "magnetic ordering temperature, exchange couplings and magnons", "method": {"name": "r²SCAN linear response, with a classical Monte Carlo", "program": "The DFT code and UppASD 6.0.2"}, "notes": ["The spins are turned slightly, with all the electrons free to relax, and the energy is mapped on E = −Σ J e·e over pairs of unit vectors, so a positive J favours parallel spins.", "The model leaves out anisotropy, which can hold a collinear order against a small gain.", "The Curie–Weiss temperature is much rougher than an ordering temperature, and can have the wrong sign where couplings compete.", "A coupling's neighbours are the number of such pairs that an atom of its first site has, on average.", "An element's sites are numbered as they come in the structure.", "The values leave out spin–orbit coupling.", "The remaining notes are on the crystal's structure and ground state.", "The magnetic orders were compared without spin–orbit coupling, which is strong on Rh, and can change which is lowest."], "caution": "Some of these results are doubtful; see the notes after them.", "values": {"neel_temperature_K": null, "mean_field_temperature_K": null, "curie_weiss_temperature_K": 83, "model_keeps_the_order": false, "magnon_bandwidth_meV": null, "mean_spins_with_what_they_induce_μB": {"Rh": 1.55}, "chief_couplings": [{"pair": "Rh–Rh", "distance_Å": 3.87, "neighbours": 1, "spins": "opposed", "J_meV": 3.02}, {"pair": "Rh–Rh", "distance_Å": 3.89, "neighbours": 4, "spins": "parallel", "J_meV": 4.81}, {"pair": "Rh–Rh", "distance_Å": 5.49, "neighbours": 4, "spins": "opposed", "J_meV": -3.31}, {"pair": "Rh–Rh", "distance_Å": 5.5, "neighbours": 4, "spins": "parallel", "J_meV": 0.68}, {"pair": "Rh–Rh", "distance_Å": 6.73, "neighbours": 4, "spins": "opposed", "J_meV": 1.22}, {"pair": "Rh–Rh", "distance_Å": 7.78, "neighbours": 4, "spins": "parallel", "J_meV": 0.82}, {"pair": "Rh–Rh", "distance_Å": 8.7, "neighbours": 8, "spins": "parallel", "J_meV": 0.77}, {"pair": "Rh–Rh", "distance_Å": 8.7, "neighbours": 4, "spins": "opposed", "J_meV": 0.5}, {"pair": "Rh–Rh", "distance_Å": 14.58, "neighbours": 16, "spins": "parallel", "J_meV": -0.12}]}, "structure": {"cell": {"a": 3.891, "c": 11.7}, "sites": [["Rh", "2g", 0, 0, 0.3347], ["Pt", "1c", 0.5, 0.5, 0], ["Pt", "2e", 0, 0.5, 0.5], ["Pt", "2h", 0.5, 0.5, 0.3297], ["Pt", "4i", 0, 0.5, 0.1632], ["Cu", "1a", 0, 0, 0]], "relaxed_in": "r²SCAN", "starting_structure": "a calculated one from the Alexandria database"}, "ground_state": {"method": "r²SCAN", "program": "dft", "energy_above_hull_meV_per_atom": 12, "magnetic_order": "antiferromagnetic"}, "notes_on_the_results": {"notes": ["In this calculation it is a metal. The moments on Pt3 (0.12 μB) and Pt4 (0.13 μB) count as induced, and not as spins. Induced moments are by Hirshfeld's partitioning.", "All of one atom's couplings add up to: Rh +34.8 meV. In such a sum each counts as positive where it favours this order. The model fades them out between 12 and 24 Å, and each sum is of the faded ones, though the chief couplings are given whole. In the model, parallel spins lie 6.7 meV per spin above this order, with the structure held.", "Cooled in UppASD, the model ends in another collinear order, 2.1 meV per spin below this order. That gain is 10.7% of the cooled state's energy. In that state the Rh–Rh pairs at 14.58 Å that are parallel in this order have a mean cosine of −1.00, and the Rh–Rh pairs at 16.98 Å that are parallel in this order have a mean cosine of −1.00.", "In a classical Monte Carlo (UppASD) the cooled state orders at 125 K, against 151 K in mean field. Since that state isn't the collinear order that was calculated, neither of its temperatures is given as a value. Couplings from small turns may not hold so far from the calculated order, so they suggest only that turning some spins would lower it.", "The response is on a k-mesh of 486 points, with a smearing of 0.1 eV.", "A metal's distant couplings converge slowly. In our test on 142 metals of up to 16 atoms, by the force theorem, a k-mesh 1.5 times as fine, with the couplings faded out by 36 Å, changed the mean-field temperature by a median 1%. It changed those stiffnesses and magnon speeds that we would give as values by a median 3%, and one in ten by over 14%, and it reversed the order's stability against small turns in 9 of the metals.", "The remaining notes are on the crystal's structure and ground state.", "DFT often gives a metal weak moments that the real one lacks, so this one's may not be real.", "Spin–orbit coupling takes the ground state's largest spin moment from 0.61 to 0.16 μB."]}, "run_times": {"this_property": ["r²SCAN single point (12 atoms, 100 k-points, spin-polarised, light settings): 51 s on 4 vCPUs (Intel Xeon).", "r²SCAN single point with exchange couplings (12 atoms, 486 k-points, spin-polarised): 16 min on 16 vCPUs (Intel Xeon).", "UppASD, classical Heisenberg Monte Carlo temperature scan with the model's ground state (2 spins and 652 couplings per cell, supercells of some thousands of spins): 9.9 min on 2 vCPUs (AMD EPYC).", "Together these used 4.8 vCPU-hours."]}}